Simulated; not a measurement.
{"formula": "SrPdP", "space_group": "P6_3/mmc", "property": "shifts of the vibrations at Γ with pressure", "method": {"name": "harmonic modes at Γ, from force constants by perturbation theory in r²SCAN, in cells with 2% less and more volume, with the shape and atoms relaxed", "program": "The DFT code, with our own scripts for the modes and their slopes", "known_error": "In our only test on a metal, Sb, the slope was nearly twice the measured one, while in 14 insulators without moments, half of 62 measured slopes, all under 10 cm⁻¹ per GPa, were met within 0.4."}, "notes": ["A Grüneisen parameter is −d ln ν/d ln V, and a slope is that times the frequency over the bulk modulus, both at zero pressure and 0 K.", "In our tests, two codes' Grüneisen parameters differed by up to 0.15 for lines above 170 cm⁻¹, and mostly by up to 0.4 for those from 90 to 150, and none under 90 was compared. For a line near 90 cm⁻¹ that pressure softens fast, they were −5.9 and −4.4.", "In our tests on 20 non-magnetic metals in r²SCAN, 1.5 times the k-points along each axis changed the highest line's Grüneisen parameter by 3% or less in 18, and by 10 and 14% in the other two.", "The k-points can move a metal's low modes far: in our tests a denser mesh raised one by half in one metal, and made a large imaginary one real in another."], "caution": "Some of these results are doubtful; see the notes after them.", "structure": {"cell": {"a": 4.135, "c": 8.932}, "sites": [["Sr", "2a", 0, 0, 0], ["Pd", "2c", "1/3", "2/3", 0.25], ["P", "2d", "1/3", "2/3", 0.75]], "relaxed_in": "r²SCAN", "starting_structure": "a calculated one from the Materials Cloud three-dimensional crystals database, as copied in the data set Massive Atomic Diversity"}, "values": {"highest_mode_slope_cm-1_per_GPa": 6.8, "highest_mode_gruneisen_parameter": 1.75, "least_gruneisen_parameter_of_modes_from_50_cm-1": 0.5, "modes": [{"frequency_cm-1": 74, "symmetry": "E2g", "allowed_in": "Raman", "gruneisen_parameter": 2.2, "slope_cm-1_per_GPa": 2.1, "kinetic_energy_and_motion": "Pd 81%, P 19%"}, {"frequency_cm-1": 88, "symmetry": "E2u", "allowed_in": "neither Raman nor infrared", "gruneisen_parameter": 2.2, "slope_cm-1_per_GPa": 2.5, "kinetic_energy_and_motion": "Sr 100%"}, {"frequency_cm-1": 101, "symmetry": "B1g", "allowed_in": "neither Raman nor infrared", "gruneisen_parameter": 0.6, "slope_cm-1_per_GPa": 0.8, "kinetic_energy_and_motion": "Pd 99%"}, {"frequency_cm-1": 115, "symmetry": "E1u", "allowed_in": "infrared", "gruneisen_parameter": 2.3, "slope_cm-1_per_GPa": 3.4, "kinetic_energy_and_motion": "Sr 61%, Pd 34%"}, {"frequency_cm-1": 123, "symmetry": "B2u", "allowed_in": "neither Raman nor infrared", "gruneisen_parameter": 2.6, "slope_cm-1_per_GPa": 4.1, "kinetic_energy_and_motion": "Sr 100%"}, {"frequency_cm-1": 126, "symmetry": "A2u", "allowed_in": "infrared", "gruneisen_parameter": 0.5, "slope_cm-1_per_GPa": 0.9, "kinetic_energy_and_motion": "Pd 51%, P 25%, Sr 24%"}, {"frequency_cm-1": 169, "symmetry": "A2u", "allowed_in": "infrared", "gruneisen_parameter": 2.0, "slope_cm-1_per_GPa": 4.4, "kinetic_energy_and_motion": "P 62%, Sr 37%"}, {"frequency_cm-1": 176, "symmetry": "B1g", "allowed_in": "neither Raman nor infrared", "gruneisen_parameter": 0.96, "slope_cm-1_per_GPa": 2.2, "kinetic_energy_and_motion": "P 99%"}, {"frequency_cm-1": 299, "symmetry": "E1u", "allowed_in": "infrared", "gruneisen_parameter": 1.8, "slope_cm-1_per_GPa": 7.0, "kinetic_energy_and_motion": "P 81%, Pd 19%; stretches Pd–P"}, {"frequency_cm-1": 302, "symmetry": "E2g", "allowed_in": "Raman", "gruneisen_parameter": 1.75, "slope_cm-1_per_GPa": 6.8, "kinetic_energy_and_motion": "P 81%, Pd 19%; stretches Pd–P"}], "bulk_modulus_GPa": 77, "percent_change_of_axes_for_1_percent_of_volume": {"a": 0.24, "c": 0.53}}, "ground_state": {"method": "r²SCAN", "program": "dft", "energy_above_hull_meV_per_atom": 0, "magnetic_order": "none"}, "notes_on_the_results": {"notes": ["If it's really a metal, free electrons largely hide the infrared lines.", "A separate calculation of its harmonic spectrum, by frozen waves, found no imaginary mode at its own wavevectors."]}, "run_times": {"this_property": ["r²SCAN relaxation in a fixed cell, 5 runs (6 atoms, 864 k-points, 1 step): 6 to 8 s each on 16 vCPUs (AMD EPYC), summing to 34 s.", "r²SCAN DFPT Γ-point phonons with their ground state, 3 runs (6 atoms, 864 k-points): 2.0 to 3.6 min each on 16 vCPUs, summing to 8.3 min.", "Together these used 2.4 vCPU-hours."]}}